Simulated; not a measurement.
{"formula": "Tm4(Te4O10)(SO4)4", "space_group": "P-1", "property": "effective masses", "method": {"name": "r²SCAN without spin–orbit coupling or phonons, as the bare bands' conductivity masses, averaged over each edge's carriers at 300 K", "program": "Our DFT code and BoltzTraP2 26.3.1"}, "notes": ["A carrier's mass is the harmonic mean over directions.", "The distance to the next band is the least at one k-point, among the states within 0.1 eV of the edge.", "Spin–orbit coupling on its heavy atoms can change the masses markedly.", "Real 4f levels, which are left out, can lie within the gap, and then take the place of a band edge.", "Coordinates of k are in the reciprocal axes of the conventional cell.", "The remaining notes are on the crystal's structure and ground state.", "Tm is calculated as trivalent, with its 4f electrons held in the core, so their moment and levels are left out. Its PAW file is pslibrary's, regenerated with an added f projector that was set by agreement with VASP.", "Tm's empty 4f level may really lie below the conduction band, and narrow the gap.", "The gap in r²SCAN is usually too narrow, unless a real 4f level lies inside it.", "The ground state's values with spin–orbit coupling are our DFT code's without it, plus the changes that VASP finds in r²SCAN, since our DFT code can't add it with our PAW files that hold 4f electrons in the core."], "caution": "Some of these results are doubtful; see the notes after them.", "structure": {"cell": {"a": 5.354, "b": 8.223, "c": 13.249, "alpha": 88.67, "beta": 87.47, "gamma": 72.76}, "sites": [["Tm", "2i", 0.0958, 0.2303, 0.3793], ["Tm", "2i", 0.2339, 0.2257, 0.8737], ["Te", "2i", 0.4495, 0.573, 0.3641], ["Te", "2i", 0.4581, 0.4447, 0.1164], ["S", "2i", 0.1152, 0.0839, 0.1263], ["S", "2i", 0.2684, 0.0779, 0.6211], ["O", "2i", 0.0526, 0.1891, 0.2185], ["O", "2i", 0.1294, 0.5886, 0.1327], ["O", "2i", 0.1034, 0.9835, 0.8925], ["O", "2i", 0.1505, 0.1667, 0.7147], ["O", "2i", 0.1534, 0.1968, 0.0426], ["O", "2i", 0.1498, 0.9443, 0.5978], ["O", "2i", 0.2172, 0.2068, 0.5383], ["O", "2i", 0.2534, 0.5659, 0.5768], ["O", "2i", 0.3092, 0.4016, 0.332], ["O", "2i", 0.3583, 0.944, 0.1391], ["O", "2i", 0.3898, 0.406, 0.9619], ["O", "2i", 0.4086, 0.419, 0.7727], ["O", "2i", 0.4473, 0.9947, 0.3685]], "relaxed_in": "r²SCAN", "starting_structure": "a measured one from the Crystallography Open Database"}, "values": {"electron_mass_mₑ": 1.3, "electron_masses_by_direction_mₑ": {"along c": 0.52, "at 3° from a": 4.0, "normal to the ac plane": 16}, "electron_density_of_states_mass_mₑ": 3.3, "effective_density_of_conduction_states_at_300_K_per_cm3": 1.5e+20, "conduction_bottom_at": "near k = (0.43, 0.25, 0)", "distance_to_the_next_conduction_band_eV": 0.57, "hole_mass_mₑ": 7.2, "hole_masses_by_direction_mₑ": {"normal to the ab plane": 4.5, "at 6° from a": 7.2, "at 6° from the normal to the ac plane": 16}, "hole_density_of_states_mass_mₑ": 6.7, "effective_density_of_valence_states_at_300_K_per_cm3": 4.3e+20, "valence_top_at": "near k = (0.41, 0.25, −0.15)", "distance_to_the_next_valence_band_eV": 0.03}, "ground_state": {"method": "r²SCAN", "program": "our DFT code", "energy_above_hull_meV_per_atom": 0, "magnetic_order_without_4f_moments": "none"}, "notes_on_the_results": {"on_the_method": {"known_error": "We have no test on bands as narrow as its holes', whose masses depend strongly on the functional, and whose real carriers often hop as small polarons."}}, "run_times": {"this_property": ["Our DFT code, r²SCAN single point with band energies, 6 runs (38 atoms, 24 k-points): from 11 s (bands at 2 k-points) to 81 s (bands at 320 k-points) on 16 vCPUs (AMD EPYC), summing to 4.8 min.", "BoltzTraP2, band interpolation and Boltzmann transport (38 atoms, 12 bands, 572 irreducible k-points): 7 s on 4 vCPUs (AMD EPYC).", "Together these used 78 vCPU-minutes."]}}